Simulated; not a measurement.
{"formula": "Nb3MoRu", "space_group": "Cmcm", "property": "Mössbauer parameters", "of": {"nucleus": "99Ru"}, "method": {"name": "r²SCAN", "program": "dft", "known_error": "In our tests its isomer shifts missed 11 measured ones by 0.06 mm/s on average, of a range of 1.9."}, "notes": ["The parameters are for atoms at rest. Velocities are for the γ ray of 89.4 keV. The coupling is eQVzz, for the excited level's tabulated quadrupole moment Q of +231 mb (Stone, IAEA, INDC(NDS)-0833, 2021).", "The isomer shift is against Ru metal, from the density at the nucleus by a straight line that is fitted to the measured shifts of 11 sites. Four of those are complex ions, which we calculated in salts of our own choice. We haven't compared this nucleus's calculated couplings with measured ones.", "Where the asymmetry is near 1, the signs and Vzz's axis say little."], "structure": {"cell": {"a": 4.523, "b": 16.225, "c": 4.517}, "sites": [["Nb", "4c", 0, 0.0549, 0.25], ["Nb", "4c", 0, 0.2502, 0.25], ["Nb", "4c", 0, 0.4459, 0.25], ["Mo", "4c", 0, 0.6514, 0.25], ["Ru", "4c", 0, 0.8491, 0.25]], "relaxed_in": "r²SCAN", "starting_structure": "a calculated one from the Alexandria database"}, "values": {"sites": {"Ru": {"isomer_shift_mm_per_s": 0.08, "quadrupole_coupling_mm_per_s": 0.12, "Vzz_1e21_V_per_m2": 1.52, "asymmetry": 0.83, "Vzz_axis": "along b"}}}, "ground_state": {"method": "r²SCAN", "program": "dft", "energy_above_hull_meV_per_atom": 0, "magnetic_order": "none"}, "notes_on_the_results": {"notes": ["By Löwdin's projections, Ru's d orbitals hold 7.23 electrons, and dxy + dx²−y² − (dxz + dyz)/2 − dz² is +0.02, with z along the axis of Vzz. These counts move charge from anions to cations, so they compare only between sites with like neighbours, and to about 0.03 electron. A positive imbalance makes Vzz more positive, but uneven p orbitals, which aren't counted, often outweigh it."]}, "run_times": {"this_property": ["r²SCAN single point with electric field gradients, 2 runs (10 atoms): 14 s (1,188 k-points) and 22 s (2,250 k-points) on 16 vCPUs (AMD EPYC).", "r²SCAN single point (10 atoms, 512 k-points): 40 s on 4 vCPUs (AMD EPYC).", "Together these used 12 vCPU-minutes."]}}